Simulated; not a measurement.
{"formula": "Nb4Al2C", "space_group": "Fd-3m", "property": "relaxed structure and formation energy", "method": {"name": "r²SCAN", "program": "dft", "known_error": "On alloys and other crystals with few anions or none in our tests, it missed measured formation enthalpies by 0.05 eV per atom and volumes by 1.5% on average. Its competing phases and elements may have used any of our builds. Put on one zero, their energies agreed within 0.13 meV per atom in nine of ten, but about one magnetic run in fifty ended in another state."}, "notes": ["A learned potential took the relaxation's first steps, and DFT finished it. No distortion of lower symmetry was looked for, except any that an order of spins or orbitals brings, so the crystal may be unstable against one.", "The hull is built from a list of measured and predicted phases of these elements, in the same method. Most of those were relaxed by a learned potential and then loosely by DFT, which in a few left the potential's cell as it was.", "In our tests the cohesive energies of 22 transition metals missed by 0.4 eV per atom on average, and a compound carries its elements' errors in proportion.", "The states at the Fermi level are averaged over about 0.1 eV.", "A label such as Nb1 counts that element's sites, in the structure's order.", "The formation energy is relative to bcc Nb, fcc Al and graphite.", "Our list of phases has no other structure of this formula, so none was compared."], "structure": {"origin_choice": 2, "cell": {"a": 11.98}, "sites": [["Nb", "16c", 0, 0, 0], ["Nb", "48f", 0.4329, 0.125, 0.125], ["Al", "32e", 0.2157, 0.2157, 0.2157], ["C", "16d", 0.5, 0.5, 0.5]], "relaxed_in": "r²SCAN", "before_relaxation": {"source": "a calculated one from the Alexandria database", "space_group": "Fd-3m", "origin_choice": 2, "cell": {"a": 12.038}, "sites": [["Nb", "16c", 0, 0, 0], ["Nb", "48f", 0.4315, 0.125, 0.125], ["Al", "32e", 0.2166, 0.2166, 0.2166], ["C", "16d", 0.5, 0.5, 0.5]]}}, "values": {"formation_energy_eV_per_atom": -0.435, "energy_above_hull_meV_per_atom": 67, "cohesive_energy_eV_per_atom": 6.22, "band_gap_eV": 0.0, "states_at_fermi_level_per_eV_per_atom": 0.29, "unenhanced_sommerfeld_coefficient_mJ_per_K2_per_mol_of_atoms": 0.68, "density_g_per_cm3": 6.76, "volume_Å3_per_atom": 15.35, "magnetic_order": "none", "dimensions_of_bonding": 3, "is_polar": false, "nearest_neighbours_Å": {"Nb–C": 2.27, "Nb–Al": 2.65}, "neighbours": {"Nb1": "6 Al at 2.65 Å and 6 Nb at 3.05 Å [icosahedron]", "Nb2": "2 C at 2.27 Å (138° apart), 4 Al (2 at 2.73 and 2 at 3.02 Å) and 10 Nb (2 at 3.05, 4 at 3.15 and 4 at 3.25 Å)", "Al": "9 Nb (3 at 2.65, 3 at 2.73 and 3 at 3.02 Å) and 3 Al at 3.08 Å", "C": "6 Nb at 2.27 Å [CNb₆ octahedron]"}, "lowest_mixture_of_other_formulas": [{"formula": "Nb3Al2C", "space_group": "P4_132", "share_of_atoms": 0.571, "formation_energy_eV_per_atom": -0.555, "structure_is_from": "the Materials Project"}, {"formula": "Nb2Al", "space_group": "P4_2/mnm", "share_of_atoms": 0.286, "formation_energy_eV_per_atom": -0.349, "structure_is_from": "the Materials Project"}, {"formula": "Nb2C", "space_group": "Pnma", "share_of_atoms": 0.143, "formation_energy_eV_per_atom": -0.591, "structure_is_from": "the Materials Project"}], "energy_above_that_mixture_meV_per_atom": 67}, "notes_on_the_results": {"notes": ["No lower state came from starting with parallel or opposed spins."]}, "run_times": {"relaxation_and_ground_state": ["The learned potential PET-MAD, first guess at the structure, which DFT may not use (28 atoms): 15 s on 4 vCPUs (AMD EPYC).", "r²SCAN single point, 3 runs (28 atoms): from 8 s (108 k-points, light settings) to 17 s (3×3×3 k-mesh, spin-polarised) on 4 vCPUs (AMD EPYC), summing to 35 s.", "r²SCAN single point, 7 runs: from 8 s (28 atoms, 5×5×5 k-mesh, spin-polarised, light settings) to 49 s (56 atoms, 54 k-points, spin-polarised, light settings) on 16 vCPUs (AMD EPYC), summing to 2.4 min.", "r²SCAN relaxation (28 atoms, 5×5×5 k-mesh, 4 steps): 15 s on 16 vCPUs (AMD EPYC).", "r²SCAN single point with band energies (28 atoms, 5×5×5 k-mesh, bands at 29 k-points): 12 s on 16 vCPUs (AMD EPYC).", "Together these used 49 vCPU-minutes."]}}